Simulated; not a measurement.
{"formula": "PdGe", "space_group": "Pnma", "property": "relaxed structure and ground state", "method": {"name": "PBE+D3", "program": "dft", "in_general": "The crystal is relaxed with density functional theory in a plane-wave PAW code, using PBE+D3, with spin. That is PBE, a GGA functional, with the D3(BJ) correction for dispersion forces. DFT starts from a learned potential's guess (PET-MAD or PET-OMat) where that lies near the starting structure, and from the starting structure too where the guess goes far. A few collinear magnetic orders are tried wherever a moment survives, and the relaxation keeps the starting symmetry unless such an order lowers it. All this is at 0 K, for perfectly ordered crystals, without zero-point energy, spin–orbit coupling or a Hubbard U."}, "values": {"volume_Å3_per_atom": 15.95, "density_g_per_cm3": 9.32, "formation_energy_eV_per_atom": -0.487, "band_gap_eV": 0.0, "magnetic_order": "none"}, "structure": {"cell": {"a": 5.766, "b": 3.54, "c": 6.251}, "sites": [["Pd", "4c", 0.0059, 0.25, 0.1889], ["Ge", "4c", 0.1832, 0.25, 0.578]], "relaxed_in": "PBE+D3", "starting_structure": "a measured one from the Crystallography Open Database", "before_relaxation": {"space_group": "Pnma", "cell": {"a": 5.782, "b": 3.481, "c": 6.259}, "sites": [["Pd", "4c", 0.005, 0.25, 0.188], ["Ge", "4c", 0.19, 0.25, 0.575]]}}, "measured": ["Measured at an unlisted temperature: a = 5.782 Å, b = 3.481 Å and c = 6.259 Å (Zeitschrift für Metallkunde 41, 358, 1950; COD 1541126). The relaxed volume is 1.3% larger. In the measured cell, the relaxed fractional coordinates put every atom within 0.05 Å of its measured place."], "notes_on_the_results": {"notes": ["Relaxed PdGe: space group Pnma, 8 atoms in the primitive cell, 15.95 Å³ per atom, 9.32 g/cm³", "Neighbours: Pd has 6 Ge at 2.50 to 2.64 Å and 4 Pd (2 at 2.95 and 2 at 2.98 Å). Ge has 6 Pd at 2.50 to 2.64 Å and 2 Ge at 2.92 Å.", "Formation energy: −0.487 eV per atom, from fcc Pd (space group Fm-3m) and Ge (space group Fd-3m).", "Magnetism: no moments. No lower state came from starting with parallel spins.", "Band gap (PBE+D3): none, so it is a metal. The density of states at the Fermi level, averaged over about 0.1 eV, is 0.27 per eV per atom."]}, "run_times": {"this_calculation": ["PBE+D3 single point, 5 runs (8 atoms): from 4 s (240 k-points, light settings) to 9 s (672 k-points) on 4 vCPUs (AMD EPYC), summing to 34 s.", "PBE+D3 relaxation (8 atoms, 320 k-points, 7 steps): 22 s on 4 vCPUs (AMD EPYC).", "PBE+D3 relaxation (8 atoms, 672 k-points, 6 steps): 8 s on 16 vCPUs (AMD EPYC).", "PBE+D3 single point with band energies (8 atoms, 350 k-points, bands at 310 k-points): 17 s on 4 vCPUs (AMD EPYC).", "s-dftd3, D3 dispersion energies at several volumes (8 atoms): 2 s on 4 vCPUs (Intel Xeon).", "Together these used 7.1 vCPU-minutes."]}}